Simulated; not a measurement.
{"formula": "GeTe2", "space_group": "I-42d", "property": "vacancy", "of": {"defect": "Ge vacancy", "charge": 0}, "method": {"name": "r²SCAN+rVV10 supercell, relaxed in a fixed cell", "program": "dft", "known_error": "In 25 pure metals the vacancy's energy was 0.3 eV from the measured one on average and up to 1.1 eV off, and five vacancies other than O's in compounds with a gap were 0.2 to 1.1 eV too low; no alloy or metallic compound was checked, and of magnetic compounds only two oxides, whose O vacancies were 0.3 and 0.9 eV too high."}, "notes": ["It is in a supercell of 60 atoms that repeats every 12.4 Å.", "In the compound the chemical potential of Ge is at most its element's, and wherever it is lower, the vacancy costs less by as much.", "Only the neutral defect was calculated, though in a crystal with a gap a charged one may cost less.", "The values leave out spin–orbit coupling.", "The remaining notes are on the crystal's structure and ground state.", "With spin–orbit coupling a gap in r²SCAN+rVV10 is usually too narrow, so it needn't be nearer the real one than the gap without."], "caution": "Some of these results are doubtful; see the notes after them.", "structure": {"cell": {"a": 6.147, "c": 10.747}, "sites": [["Ge", "4a", 0, 0, 0], ["Te", "8d", 0.2611, 0.25, 0.125]], "relaxed_in": "r²SCAN+rVV10", "starting_structure": "a calculated one from the Alexandria database"}, "values": {"formation_energy_with_its_atom_put_in_its_element_eV": 1.11, "element_as": "Ge (space group Fd-3m)", "change_of_net_moment_muB": 0.0}, "ground_state": {"method": "r²SCAN+rVV10", "program": "dft", "energy_above_hull_meV_per_atom": 25, "magnetic_order": "none"}, "notes_on_the_results": {"notes": ["With no atom moved, it would take 3.15 eV in a run without spin, and perhaps far less with spin.", "Relaxing moves the nearest atoms: 4 Te by 0.43 to 0.58 Å inwards. The distances that shorten by 0.4 Å or more, to under 3.6 Å, are 2 Te–Te from 4.44 to 2.79 Å.", "The crystal's gap in r²SCAN+rVV10 is 0.40 eV, and the vacancy leaves no level deep in it, and no free electrons or holes.", "A learned potential (PET-OMat) gave DFT its first guess. It also pushed the atoms around this vacancy to look for other minima, and the lowest that it reached in that way led DFT to a higher form. DFT also started from the undistorted crystal, and that gave the form that counts. Four further starting structures for DFT had a new bond or two between the vacancy's anions, or one anion moved into the empty site. Those gave no clearly lower form. Also relaxed: the same site from a starting structure with an anion in the empty site, 0.20 eV higher (its largest move is Te's 2.32 Å and its shortest new contact is Te–Te at 2.79 Å); the same site from a starting structure with bonded anions, 0.24 eV higher (its largest move is Te's 2.25 Å and its shortest new contact is Te–Te at 2.81 Å); the same site from a pushed guess, 0.46 eV higher (its largest move is Te's 1.43 Å and its shortest new contact is Te–Te at 2.77 Å); the same site from its first guess, 0.55 eV higher; the same site from a starting structure with bonded anions, 0.71 eV higher.", "The remaining notes are on the crystal's structure and ground state.", "In r²SCAN+rVV10, a gap as narrow as this crystal's is often half the real one, or less."]}, "run_times": {"this_property": ["The learned potential PET-OMat, relaxations of a supercell with a vacancy (59 atoms, 1 defect position): 55 s on 16 vCPUs (AMD EPYC).", "r²SCAN+rVV10 relaxation in a fixed cell, 7 runs (59 atoms, 8 k-points): from 78 s (7 steps) to 3.8 min (19 steps) on 16 vCPUs, summing to 17 min.", "r²SCAN+rVV10 relaxation in a fixed cell (60 atoms, 8 k-points, 5 steps): 5 s on one H100 GPU.", "r²SCAN+rVV10 single point, 11 runs (59 atoms): from 51 s to 2.6 min (both of those: 8 k-points, spin-polarised) on 16 vCPUs, summing to 17 min.", "r²SCAN+rVV10 single point (59 atoms, 8 k-points): 89 s on 4 vCPUs (AMD EPYC 9R45).", "r²SCAN+rVV10 single point, 4 runs (59 atoms, 8 k-points, spin-polarised): 5 s each on one H100 GPU, summing to 20 s.", "r²SCAN+rVV10 single point, 2 runs (6 atoms): 17 s (80 k-points) and 2.0 min (270 k-points) on 4 vCPUs.", "Together these used 9.6 vCPU-hours and 25 s of an H100.", "Its runs, timed or not, include those on the perfect crystal, but not any shared ones behind its element's energy."]}}